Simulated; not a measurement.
{"formula": "BaSi2O2N2", "space_group": "Cmc2_1", "property": "refractive index and optical absorption", "method": {"name": "r²SCAN by independent particles, moved to HSE06's gap, without excitons, local fields, phonons or spin–orbit coupling", "program": "dft", "known_error": "In our tests on 54 crystals with direct gaps over 1.2 eV, it missed the refractive index measured below the gap by 3% on average, while Abbe numbers were about a quarter too high, and absorption near the edge was often only half the measured."}, "notes": ["Coordinates of k are in the reciprocal axes of the conventional cell.", "The remaining notes are on the crystal's structure and ground state.", "The gap in r²SCAN is typically 20 to 30% too narrow, by our tests."], "values": {"refractive_index_at_long_wavelengths": 1.86, "electronic_permittivity": 3.44, "refractive_index_at_589_nm": 1.88, "refractive_index_at_589_nm_by_polarisation": {"along a": 1.87, "along b": 1.87, "along c": 1.9}, "birefringence_at_long_wavelengths": 0.034, "birefringence_at_589_nm": 0.035, "abbe_number": 53, "onset_of_direct_absorption_at_1_per_μm_eV": 5.83, "onset_above_band_gap_eV": 1.38, "onset_of_direct_absorption_at_10_per_μm_eV": 6.84, "direct_absorption_at_589_nm_per_μm": 0, "efficiency_of_an_ideal_solar_cell_0.5_μm_thick_by_direct_absorption_percent": 0.0}, "structure": {"cell": {"a": 14.407, "b": 5.333, "c": 4.834}, "sites": [["Ba", "4a", 0, 0.2442, 0], ["Si", "8b", 0.1999, 0.3386, 0.4469], ["O", "8b", 0.0932, 0.2618, 0.5014], ["N", "8b", 0.2207, 0.3676, 0.0927]], "relaxed_in": "r²SCAN", "starting_structure": "a calculated one from the Alexandria database"}, "ground_state": {"method": "r²SCAN", "program": "dft", "energy_above_hull_meV_per_atom": 0, "magnetic_order": "none"}, "notes_on_the_results": {"notes": ["Every transition is moved up by 0.92 eV, which makes the least direct gap 4.48 eV, as in HSE06. The band gap in HSE06 is 4.44 eV, and without phonons nothing is absorbed between the two.", "The transition across r²SCAN's least direct gap, at the zone-boundary point k = (1, 0, 0), is forbidden or nearly so: its Kane energy 2|p|²/m is under 0.01 eV. No transition at that point up to 3.0 eV higher has a mean Kane energy of 1 eV.", "Direct absorption that is under 1 per μm, but can still matter in a thick piece, begins at the least direct gap of 4.48 eV.", "Some polarisation reaches 1 per μm at 5.69 eV, and at 6.13 eV all of them do, a spread of 0.44 eV. By axis, it is first reached at 5.85 eV along a, 6.13 eV along b and 5.69 eV along c.", "Up to 11 eV, the mean ε₂, smoothed, has a peak of 4.1 at 8.9 eV.", "The onsets share the error of HSE06's gap. In our tests on crystals other than halides to which it gave 4 to 6 eV, HSE06 missed 14 measured band gaps by 0.4 eV on average, nearly always too narrow, and 28 edges of absorption by as much, either way."]}, "run_times": {"this_property": ["HSE06 single point with band energies (14 atoms, 36 k-points, bands at 4 k-points): 24 s on 16 vCPUs (AMD EPYC).", "r²SCAN single point with independent-particle optics, 2 runs (14 atoms, 120 k-points): 18 s (1 k-point for the optics, 35 empty bands) and 8.5 min (51 empty bands) on 4 vCPUs (AMD EPYC).", "Together these used 42 vCPU-minutes."]}}